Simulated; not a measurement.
{"formula": "YbCuGa3", "space_group": "C2/m", "property": "electric field gradients and quadrupole couplings", "method": {"name": "r²SCAN", "program": "dft", "known_error": "In our tests on 74 crystals, 83 quadrupole couplings of various elements lay typically 10% from the measured ones, and within 25% four times in five, though small ones can be far off."}, "notes": ["The gradients are for atoms at rest. Vzz is the tensor's principal value of largest size. A coupling is the size of eQVzz/h, for the isotope's tabulated quadrupole moment Q (Stone, IAEA, INDC(NDS)-0833, 2021). A site's number counts its element's sites in the structure's order.", "Spin–orbit coupling is left out, which can move the gradients at and beside Yb. In our tests it moved some heavy elements' by next to nothing, and Bi's in Bi₂Se₃ by over half.", "The remaining notes are on the crystal's structure and ground state.", "A real form can lie above another if it is made at high pressure or temperature. DFT can also misrank two forms, as r²SCAN puts rutile above anatase, and hcp Co above bcc.", "r²SCAN binds trivalent Yb too weakly, by about 0.6 eV for each Yb atom beyond its usual error, and divalent YbCl₂ by 0.4, in our tests against measurement. It also puts Yb's filled 4f levels too high, which narrows the gap of a compound of divalent Yb or closes it."], "caution": "Some of these results are doubtful; see the notes after them.", "structure": {"cell": {"a": 11.395, "b": 4.087, "c": 8.203, "beta": 111.46}, "sites": [["Yb", "2a", 0, 0, 0], ["Yb", "2c", 0, 0, 0.5], ["Cu", "4i", 0.3833, 0, 0.1892], ["Ga", "4i", 0.2557, 0, 0.3703], ["Ga", "4i", 0.2448, 0, 0.8778], ["Ga", "4i", 0.3958, 0, 0.7002]], "relaxed_in": "r²SCAN", "starting_structure": "a measured one from the Crystallography Open Database"}, "values": {"sites": {"Yb1": {"Vzz_1e21_V_per_m2": null}, "Yb2": {"Vzz_1e21_V_per_m2": null}, "Cu": {"Vzz_1e21_V_per_m2": -0.84, "asymmetry": 0.01, "Vzz_axis": "towards a neighbouring Ga", "isotope": "63Cu", "quadrupole_coupling_size_MHz": 4.45, "highest_NQR_line_MHz": 2.23}, "Ga1": {"Vzz_1e21_V_per_m2": -5.23, "asymmetry": 0.38, "isotope": "69Ga", "quadrupole_coupling_size_MHz": 21.6, "highest_NQR_line_MHz": 11.1}, "Ga2": {"Vzz_1e21_V_per_m2": -4.97, "asymmetry": 0.66, "isotope": "69Ga", "quadrupole_coupling_size_MHz": 20.6, "highest_NQR_line_MHz": 11.0}, "Ga3": {"Vzz_1e21_V_per_m2": -2.57, "asymmetry": 0.0, "isotope": "69Ga", "quadrupole_coupling_size_MHz": 10.6, "highest_NQR_line_MHz": 5.32}}}, "ground_state": {"method": "r²SCAN", "program": "dft", "energy_above_hull_meV_per_atom": 7, "magnetic_order": "none"}, "notes_on_the_results": {"notes": ["In 10²¹ V/m², Vzz comes out as +10.7 (asymmetry 0.09) at Yb1 and +9.62 (asymmetry 0.22) at Yb2. That isn't given as a value, since the f shell may be partly filled, and this calculation can't be relied on for which of its orbitals are filled.", "By Löwdin's projections, Cu's d orbitals hold 9.69 electrons, and dxy + dx²−y² − (dxz + dyz)/2 − dz² is +0.01, with z along the axis of Vzz. These counts move charge from anions to cations, so they compare only between sites with like neighbours, and to about 0.03 electron. A positive imbalance makes Vzz more positive, but uneven p orbitals, which aren't counted, often outweigh it.", "At Ga1, Ga2 and Ga3, a coarser mesh of k-points may change the gradient by up to a quarter, or by 0.04 × 10²¹ V/m² where it is small.", "The remaining notes are on the crystal's structure and ground state.", "Its volume ends 6% smaller than in the measured structure from which it began, which is beyond the usual error.", "The crystal lies 7 meV per atom above another structure of this formula, one built by analogy with a form of SmCuGa₃, in space group I4mm.", "Spin–orbit coupling takes the ground state's density of states at the Fermi level from 0.49 to 0.82 per eV per atom. So large a change may come from a sharp peak, and is then unreliable."]}, "run_times": {"this_property": ["r²SCAN single point with electric field gradients, 2 runs (10 atoms): 53 s (1,152 k-points) and 98 s (2,304 k-points) on 16 vCPUs (AMD EPYC).", "r²SCAN single point (10 atoms, 525 k-points): 34 s on 16 vCPUs (AMD EPYC).", "Together these used 49 vCPU-minutes."]}}